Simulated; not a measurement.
{"formula": "RhNbO4", "space_group": "I4_1md", "property": "orbital make-up of the electronic states", "method": {"name": "r²SCAN, with Löwdin's projections of the states", "program": "our DFT code", "known_error": "In our tests on 61 crystals, our DFT code and VASP agreed within 0.05 eV on a centre and 1 point on a share nine times in ten, but another choice of orbitals often changes a share by 10 to 60% of itself, and typically moves a centre by 0.1 eV, or by 0.3 for an early metal's d and 0.7 for a metal's p."}, "notes": ["Our DFT code projects the states on free atoms' orbitals, made orthogonal by Löwdin's method, and our own script averages over energy, so counts and shares are approximate.", "A shell's centre is the mean energy of the middle 80% of its filled states, over all its element's atoms, and its marks are the means around their 10% and 90% points. Its count includes its share of the bonds, so a formally empty shell has one too.", "What a shell has below the lowest energy that is counted, as in the 2s bands of N, O and F, is left out, so its count can be short.", "Energies are from the valence-band top, and states are counted down to −12 eV. A shell may have gaps between its marks, so its centre is a mean and needn't be a level. Weight in a distant band can pull a mark far out, and the centre too.", "The shares of the highest filled and the lowest empty state are means over any states that are degenerate with them. Those within 0.3 eV can differ, since a flatter band nearby can outweigh that state.", "The rest of the states lies in shells that aren't named, such as most elements' outer s, or in no orbital, as between the atoms. Most metals' empty p shells aren't projected on, so their neighbours' counts and shares take in part of that weight.", "The remaining notes are on the crystal's structure and ground state.", "In our tests on compounds of Rh, Ir, Pd, Pt or Au with oxygen or a halogen, the gap in r²SCAN was typically 30 to 50% narrower than HSE06's, which may itself be too wide."], "caution": "The crystal's structure or ground state is in some doubt; see the notes after the results.", "structure": {"cell": {"a": 6.702, "c": 5.99}, "sites": [["Rh", "4a", 0, 0, 0], ["Nb", "4a", 0, 0, 0.4831], ["O", "8b", 0, 0.1955, 0.7423], ["O", "8b", 0, 0.2043, 0.2599]], "relaxed_in": "r²SCAN", "starting_structure": "a calculated one from the Materials Project"}, "values": {"filled_shells": {"Rh 4d": {"electrons_per_atom": 7.2, "centre_eV": -2.85, "lower_mark_eV": -6.7, "upper_mark_eV": -0.5}, "Nb 4d": {"electrons_per_atom": 2.5, "centre_eV": -5.34, "lower_mark_eV": -7.2, "upper_mark_eV": -1.8}, "O 2p": {"electrons_per_atom": 4.8, "centre_eV": -4.51, "lower_mark_eV": -6.9, "upper_mark_eV": -1.9}}, "shares_within_0.3_eV_of_the_valence_band_top_percent": {"Rh 4d": 58, "O 2p": 37, "Nb 4d": 3, "the rest": 1}, "shares_within_0.3_eV_of_the_conduction_band_bottom_percent": {"Rh 4d": 43, "Nb 4d": 31, "O 2p": 17, "the rest": 9}, "shares_of_the_highest_filled_state_percent": {"Rh 4d": 58, "O 2p": 41, "the rest": 1}, "shares_of_the_lowest_empty_state_percent": {"Nb 4d": 41, "Rh 4d": 37, "O 2p": 14, "the rest": 7}}, "ground_state": {"method": "r²SCAN", "program": "our DFT code", "energy_above_hull_meV_per_atom": 12, "magnetic_order": "none"}, "notes_on_the_results": {"notes": ["The remaining notes are on the crystal's structure and ground state.", "The crystal lies 12 meV per atom above another structure of this formula, one from our own calculations in space group P-42_1m."]}, "run_times": {"this_property": ["Our DFT code, r²SCAN single point with density of states (12 atoms, 6×6×6 k-mesh, 13×13×13 k-mesh for the density of states): 17 s on 16 vCPUs (AMD EPYC)."]}}